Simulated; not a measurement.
{"series": "Selective deposition: CoCp₂ [bis(cyclopentadienyl)cobalt] on each surface", "what_changes": "the surface", "about": "These values are gathered from the members' own records, and the series may have further members that aren't given here. A pair of members is compared in the methods that have both. The methods disagree on it if two put it in opposite orders, each by more than any stated margin, and it's otherwise too close to tell if one is within that margin. Signs are counted likewise. A percentage is null where the mean size is within the margin. Agreement between methods doesn't show that they're right.", "quantities": [{"quantity": "the whole molecule's adsorption energy, in eV", "methods_and_checks": ["Plane-wave PAW DFT on slabs in the DFT code. Learned potentials proposed the structures, r²SCAN+rVV10 converged them, and any other method is a single point on those. Energies have no zero-point terms. The fastest of the searched reactions is taken for each member, by transition-state theory at 250 °C and 10 Pa, so its sort can change along the series. No rate can exceed the gas's collisions with a site. A star marks what is bound to the surface, and an amorphous face is one small patch, whose sites may not be typical. A product can fall back until its by-product leaves, or until a further step uses it up, which is assumed to take a second. An H atom that splits off an arriving molecule on a metal is assumed not to return. This method's transition states missed our check against measurements: r²SCAN+rVV10 put 18 of 19, mostly of small molecules on silicon and metals, lower against the gas than experiments do, and was off by 0.38 eV on average (76% of their mean size, or 3.7 decades in a rate at 250 °C), and rev-vdW-DF2 by 0.30 eV (59%). A second check judged r²SCAN+rVV10's mean errors by pass marks that we fixed beforehand. Its measurements are mostly of small molecules, and its desorptions mostly of weakly bound ones, near 200 K. The 55 free-energy barriers to desorption from metals were 22% off, mostly too high, which passes, but is no better than guessing one value for all (rev-vdW-DF2 was 30% off, mostly too low, and misses). Without Au and Ag r²SCAN+rVV10's error is 32%, which would miss. The 31 on bare oxides and graphite were 18% off, which passes (rev-vdW-DF2 was 29% off, and misses). The 20 prefactors of desorption were 1.5 decades off, mostly too high, which only just passes, but is no better than guessing one value for all. The 16 free-energy barriers to a first reaction on metals were 26% off, mostly too low, which misses (rev-vdW-DF2 was 26% off, mostly too low, and misses). The 14 free-energy barriers to a layer's decomposition on metals were 51% off, mostly too high, which misses, and is no better than guessing one value for all (rev-vdW-DF2 was 50% off, and misses). The worst was four times too high, in a perfect layer that left its fragments no free site, and 3 more layers gave no value. The 10 chances that a precursor reacts at a collision were 4.2 decades off, too high in 8, which misses, and is no better than guessing one value for all (rev-vdW-DF2 was 4.0 decades off, too high in 8, and misses). About half of those references are our estimates from the dose that saturates a face, whereas the calculation is for its best site. The 12 chances that H₂ or CH₄ reacts at a collision with a metal were 1.6 decades off, too high in 12, which passes (rev-vdW-DF2 was 1.0 decades off, too high in 10, and passes). The 43 full layers' densities were 27% off, which misses. On metals the outcome was right for 42 of 43 molecules that react on heating, and 18 of 27 that leave whole, which misses. Another 5 of its slowest cases hadn't ended. No rate was checked for a precursor of Mo, Ru or Hf, on a native oxide, or for any precursor on a layer. These are calculated steps on ideal slabs, and no forecast of whether or where a film grows, even where the methods agree. A rule that we built on such steps called 22 of 50 published cases of selective deposition rightly (44%), where always saying “no selectivity” gets 25."], "members": [{"member": "Cu₂O(100) with 5.6 bridging OH per nm² (a model of copper's native oxide)", "r²SCAN+rVV10": -0.79, "rev-vdW-DF2": -0.61, "optB88-vdW": -0.81, "HSE06-D3(BJ)": -0.83}, {"member": "TiN(111), with a full layer of O in the places of the next N, and H on one O in three", "note": "Our oxidised TiN ends in a closed, ordered layer, in which each O is bonded to three Ti, with no terminal OH or open Ti. In r²SCAN+rVV10 at 250 °C, eight inhibitors reacted 3 to 26 decades more slowly on it than on our amorphous TiO₂, so a real, disordered oxide on TiN may be far more reactive.", "r²SCAN+rVV10": -0.94, "rev-vdW-DF2": -0.91, "optB88-vdW": -1.08}, {"member": "a disordered RuO₂ layer on Ru(0001), with 3.8 OH per nm² (a model of ruthenium's native oxide)", "note": "The bound molecule is an ion, with a Bader charge of +0.9 e and no bond to the face. Its periodic images repel it, so a lone one would bind more strongly.", "r²SCAN+rVV10": -2.33, "rev-vdW-DF2": -2.16, "optB88-vdW": -2.39}, {"member": "amorphous Al₂O₃ with 7.2 OH per nm²", "r²SCAN+rVV10": -0.88, "rev-vdW-DF2": -0.78, "optB88-vdW": -1.02, "HSE06-D3(BJ)": -0.94}, {"member": "amorphous HfO₂ with 6.7 OH per nm²", "r²SCAN+rVV10": -1.05, "rev-vdW-DF2": -0.9, "optB88-vdW": -1.16, "HSE06-D3(BJ)": -1.27}, {"member": "amorphous Si₃N₄ with 4.3 NH₂ and 4.3 NH per nm²", "r²SCAN+rVV10": -0.74, "rev-vdW-DF2": -0.63, "optB88-vdW": -0.83, "HSE06-D3(BJ)": -0.79}, {"member": "bare Co(0001)", "note": "The bound molecule comes within 2.1 Å of its periodic image, so its energy includes that contact. The bound molecule has a bond far longer than in the gas (Co–C, by 62%), so it's only loosely called whole. Its binding, and the barriers that count from it, are those of a molecule that has already opened or partly come apart.", "r²SCAN+rVV10": -1.87, "rev-vdW-DF2": -1.42, "optB88-vdW": -1.39}, {"member": "bare Cu(111)", "r²SCAN+rVV10": -1.14, "rev-vdW-DF2": -1.07, "optB88-vdW": -1.14}, {"member": "bare Ru(0001)", "r²SCAN+rVV10": -1.92, "rev-vdW-DF2": -1.66, "optB88-vdW": -1.56}, {"member": "bare TiN(100)", "r²SCAN+rVV10": -0.98, "rev-vdW-DF2": -0.79, "optB88-vdW": -0.93}, {"member": "methylated amorphous SiO₂ (a model of SiOCH), with 2.8 Si–CH₃ and 1.4 OH per nm²", "r²SCAN+rVV10": -0.69, "rev-vdW-DF2": -0.6, "optB88-vdW": -0.83, "HSE06-D3(BJ)": -0.74}]}, {"quantity": "the energy of the fastest reaction's top, from the reactants, in eV", "methods_and_checks": ["Plane-wave PAW DFT on slabs in the DFT code. Learned potentials proposed the structures, r²SCAN+rVV10 converged them, and any other method is a single point on those. Energies have no zero-point terms. The fastest of the searched reactions is taken for each member, by transition-state theory at 250 °C and 10 Pa, so its sort can change along the series. No rate can exceed the gas's collisions with a site. A star marks what is bound to the surface, and an amorphous face is one small patch, whose sites may not be typical. A product can fall back until its by-product leaves, or until a further step uses it up, which is assumed to take a second. An H atom that splits off an arriving molecule on a metal is assumed not to return. This method's transition states missed our check against measurements: r²SCAN+rVV10 put 18 of 19, mostly of small molecules on silicon and metals, lower against the gas than experiments do, and was off by 0.38 eV on average (76% of their mean size, or 3.7 decades in a rate at 250 °C), and rev-vdW-DF2 by 0.30 eV (59%). A second check judged r²SCAN+rVV10's mean errors by pass marks that we fixed beforehand. Its measurements are mostly of small molecules, and its desorptions mostly of weakly bound ones, near 200 K. The 55 free-energy barriers to desorption from metals were 22% off, mostly too high, which passes, but is no better than guessing one value for all (rev-vdW-DF2 was 30% off, mostly too low, and misses). Without Au and Ag r²SCAN+rVV10's error is 32%, which would miss. The 31 on bare oxides and graphite were 18% off, which passes (rev-vdW-DF2 was 29% off, and misses). The 20 prefactors of desorption were 1.5 decades off, mostly too high, which only just passes, but is no better than guessing one value for all. The 16 free-energy barriers to a first reaction on metals were 26% off, mostly too low, which misses (rev-vdW-DF2 was 26% off, mostly too low, and misses). The 14 free-energy barriers to a layer's decomposition on metals were 51% off, mostly too high, which misses, and is no better than guessing one value for all (rev-vdW-DF2 was 50% off, and misses). The worst was four times too high, in a perfect layer that left its fragments no free site, and 3 more layers gave no value. The 10 chances that a precursor reacts at a collision were 4.2 decades off, too high in 8, which misses, and is no better than guessing one value for all (rev-vdW-DF2 was 4.0 decades off, too high in 8, and misses). About half of those references are our estimates from the dose that saturates a face, whereas the calculation is for its best site. The 12 chances that H₂ or CH₄ reacts at a collision with a metal were 1.6 decades off, too high in 12, which passes (rev-vdW-DF2 was 1.0 decades off, too high in 10, and passes). The 43 full layers' densities were 27% off, which misses. On metals the outcome was right for 42 of 43 molecules that react on heating, and 18 of 27 that leave whole, which misses. Another 5 of its slowest cases hadn't ended. No rate was checked for a precursor of Mo, Ru or Hf, on a native oxide, or for any precursor on a layer. These are calculated steps on ideal slabs, and no forecast of whether or where a film grows, even where the methods agree. A rule that we built on such steps called 22 of 50 published cases of selective deposition rightly (44%), where always saying “no selectivity” gets 25."], "members": [{"member": "Cu₂O(100) with 5.6 bridging OH per nm² (a model of copper's native oxide)", "note": "O–H* + CoCp₂ → O–Co(C₅H₅)* + CpH. The total spin changes on its way, and that crossing wasn't calculated.", "r²SCAN+rVV10": 0.39, "rev-vdW-DF2": 0.68, "optB88-vdW": 0.46, "HSE06-D3(BJ)": 0.55}, {"member": "a disordered RuO₂ layer on Ru(0001), with 3.8 OH per nm² (a model of ruthenium's native oxide)", "note": "CoCp₂ → C₁₀H₉Co* + H*, by C–H scission, and then H₂O leaves to the gas, taking the face's OH with it. Its by-product was taken away and the rest relaxed. A short scan of any bond that held it met nothing harder than the reaction itself, but no saddle was searched for, so the rate is an upper limit. The bound molecule is an ion, with a Bader charge of +0.9 e and no bond to the face. Its periodic images repel it, so a lone one would bind more strongly.", "r²SCAN+rVV10": -0.99, "rev-vdW-DF2": -0.8, "optB88-vdW": -0.91}, {"member": "amorphous Al₂O₃ with 7.2 OH per nm²", "note": "O–H* + CoCp₂ → O–Co(C₅H₅)* + CpH. The total spin changes on its way, and that crossing wasn't calculated. In r²SCAN+rVV10 its products lie 0.51 eV above that top, which can matter more to its rate.", "r²SCAN+rVV10": 0.36, "rev-vdW-DF2": 0.57, "optB88-vdW": 0.28, "HSE06-D3(BJ)": 0.35}, {"member": "amorphous HfO₂ with 6.7 OH per nm²", "note": "O–H* + CoCp₂ → O–Co(C₅H₅)* + CpH. The total spin changes on its way, and that crossing wasn't calculated.", "r²SCAN+rVV10": 0.33, "rev-vdW-DF2": 0.58, "optB88-vdW": 0.28, "HSE06-D3(BJ)": 0.28}, {"member": "amorphous Si₃N₄ with 4.3 NH₂ and 4.3 NH per nm²", "note": "N–H* + CoCp₂ → N–Co(C₅H₅)* + CpH. The total spin changes on its way, and that crossing wasn't calculated. In r²SCAN+rVV10 its products lie 0.57 eV above that top, which can matter more to its rate.", "r²SCAN+rVV10": 0.7, "rev-vdW-DF2": 0.8, "HSE06-D3(BJ)": 0.69}, {"member": "bare Co(0001)", "note": "CoCp₂ → Co(C₅H₅)* + C₅H₅*. Its top is no saddle, but a structure on the way that stands in for one, so it's rough. The bound molecule comes within 2.1 Å of its periodic image, so its energy includes that contact. The bound molecule has a bond far longer than in the gas (Co–C, by 62%), so it's only loosely called whole. Its binding, and the barriers that count from it, are those of a molecule that has already opened or partly come apart.", "r²SCAN+rVV10": -1.18, "rev-vdW-DF2": -0.86, "optB88-vdW": -0.83}, {"member": "bare Cu(111)", "note": "CoCp₂ → C₁₀H₉Co* + H*, by C–H scission.", "r²SCAN+rVV10": -0.13, "rev-vdW-DF2": 0.0, "optB88-vdW": 0.01}, {"member": "bare Ru(0001)", "note": "CoCp₂ → C₁₀H₉Co* + H*, by C–H scission.", "r²SCAN+rVV10": -1.61, "rev-vdW-DF2": -1.44, "optB88-vdW": -1.29}, {"member": "bare TiN(100)", "note": "CoCp₂ → Co(C₅H₅)* + C₅H₅*. Its top is a saddle that a separate search of ours found, and wasn't converged again here. ", "r²SCAN+rVV10": -0.38, "rev-vdW-DF2": 0.07, "optB88-vdW": -0.2}, {"member": "methylated amorphous SiO₂ (a model of SiOCH), with 2.8 Si–CH₃ and 1.4 OH per nm²", "note": "O–H* + CoCp₂ → O–Co(C₅H₅)* + CpH. The total spin changes on its way, and that crossing wasn't calculated. In r²SCAN+rVV10 its products lie 0.31 eV above that top, which can matter more to its rate.", "r²SCAN+rVV10": 0.5, "rev-vdW-DF2": 0.58, "optB88-vdW": 0.29, "HSE06-D3(BJ)": 0.36}]}, {"quantity": "the fastest reaction's barrier from the bound molecule, in eV", "methods_and_checks": ["Plane-wave PAW DFT on slabs in the DFT code. Learned potentials proposed the structures, r²SCAN+rVV10 converged them, and any other method is a single point on those. Energies have no zero-point terms. The fastest of the searched reactions is taken for each member, by transition-state theory at 250 °C and 10 Pa, so its sort can change along the series. No rate can exceed the gas's collisions with a site. A star marks what is bound to the surface, and an amorphous face is one small patch, whose sites may not be typical. A product can fall back until its by-product leaves, or until a further step uses it up, which is assumed to take a second. An H atom that splits off an arriving molecule on a metal is assumed not to return. This method's transition states missed our check against measurements: r²SCAN+rVV10 put 18 of 19, mostly of small molecules on silicon and metals, lower against the gas than experiments do, and was off by 0.38 eV on average (76% of their mean size, or 3.7 decades in a rate at 250 °C), and rev-vdW-DF2 by 0.30 eV (59%). A second check judged r²SCAN+rVV10's mean errors by pass marks that we fixed beforehand. Its measurements are mostly of small molecules, and its desorptions mostly of weakly bound ones, near 200 K. The 55 free-energy barriers to desorption from metals were 22% off, mostly too high, which passes, but is no better than guessing one value for all (rev-vdW-DF2 was 30% off, mostly too low, and misses). Without Au and Ag r²SCAN+rVV10's error is 32%, which would miss. The 31 on bare oxides and graphite were 18% off, which passes (rev-vdW-DF2 was 29% off, and misses). The 20 prefactors of desorption were 1.5 decades off, mostly too high, which only just passes, but is no better than guessing one value for all. The 16 free-energy barriers to a first reaction on metals were 26% off, mostly too low, which misses (rev-vdW-DF2 was 26% off, mostly too low, and misses). The 14 free-energy barriers to a layer's decomposition on metals were 51% off, mostly too high, which misses, and is no better than guessing one value for all (rev-vdW-DF2 was 50% off, and misses). The worst was four times too high, in a perfect layer that left its fragments no free site, and 3 more layers gave no value. The 10 chances that a precursor reacts at a collision were 4.2 decades off, too high in 8, which misses, and is no better than guessing one value for all (rev-vdW-DF2 was 4.0 decades off, too high in 8, and misses). About half of those references are our estimates from the dose that saturates a face, whereas the calculation is for its best site. The 12 chances that H₂ or CH₄ reacts at a collision with a metal were 1.6 decades off, too high in 12, which passes (rev-vdW-DF2 was 1.0 decades off, too high in 10, and passes). The 43 full layers' densities were 27% off, which misses. On metals the outcome was right for 42 of 43 molecules that react on heating, and 18 of 27 that leave whole, which misses. Another 5 of its slowest cases hadn't ended. No rate was checked for a precursor of Mo, Ru or Hf, on a native oxide, or for any precursor on a layer. These are calculated steps on ideal slabs, and no forecast of whether or where a film grows, even where the methods agree. A rule that we built on such steps called 22 of 50 published cases of selective deposition rightly (44%), where always saying “no selectivity” gets 25."], "members": [{"member": "Cu₂O(100) with 5.6 bridging OH per nm² (a model of copper's native oxide)", "note": "O–H* + CoCp₂ → O–Co(C₅H₅)* + CpH. The total spin changes on its way, and that crossing wasn't calculated.", "r²SCAN+rVV10": 1.18, "rev-vdW-DF2": 1.29, "optB88-vdW": 1.26, "HSE06-D3(BJ)": 1.39}, {"member": "a disordered RuO₂ layer on Ru(0001), with 3.8 OH per nm² (a model of ruthenium's native oxide)", "note": "CoCp₂ → C₁₀H₉Co* + H*, by C–H scission, and then H₂O leaves to the gas, taking the face's OH with it. Its by-product was taken away and the rest relaxed. A short scan of any bond that held it met nothing harder than the reaction itself, but no saddle was searched for, so the rate is an upper limit. The bound molecule is an ion, with a Bader charge of +0.9 e and no bond to the face. Its periodic images repel it, so a lone one would bind more strongly.", "r²SCAN+rVV10": 1.34, "rev-vdW-DF2": 1.35, "optB88-vdW": 1.47}, {"member": "amorphous Al₂O₃ with 7.2 OH per nm²", "note": "O–H* + CoCp₂ → O–Co(C₅H₅)* + CpH. The total spin changes on its way, and that crossing wasn't calculated. In r²SCAN+rVV10 its products lie 0.51 eV above that top, which can matter more to its rate.", "r²SCAN+rVV10": 1.23, "rev-vdW-DF2": 1.34, "optB88-vdW": 1.3, "HSE06-D3(BJ)": 1.29}, {"member": "amorphous HfO₂ with 6.7 OH per nm²", "note": "O–H* + CoCp₂ → O–Co(C₅H₅)* + CpH. The total spin changes on its way, and that crossing wasn't calculated.", "r²SCAN+rVV10": 1.38, "rev-vdW-DF2": 1.47, "optB88-vdW": 1.44, "HSE06-D3(BJ)": 1.55}, {"member": "amorphous Si₃N₄ with 4.3 NH₂ and 4.3 NH per nm²", "note": "N–H* + CoCp₂ → N–Co(C₅H₅)* + CpH. The total spin changes on its way, and that crossing wasn't calculated. In r²SCAN+rVV10 its products lie 0.57 eV above that top, which can matter more to its rate.", "r²SCAN+rVV10": 1.44, "rev-vdW-DF2": 1.43, "optB88-vdW": 1.35, "HSE06-D3(BJ)": 1.48}, {"member": "bare Co(0001)", "note": "CoCp₂ → Co(C₅H₅)* + C₅H₅*. Its top is no saddle, but a structure on the way that stands in for one, so it's rough. The bound molecule comes within 2.1 Å of its periodic image, so its energy includes that contact. The bound molecule has a bond far longer than in the gas (Co–C, by 62%), so it's only loosely called whole. Its binding, and the barriers that count from it, are those of a molecule that has already opened or partly come apart.", "r²SCAN+rVV10": 0.69, "rev-vdW-DF2": 0.56, "optB88-vdW": 0.55}, {"member": "bare Cu(111)", "note": "CoCp₂ → C₁₀H₉Co* + H*, by C–H scission.", "r²SCAN+rVV10": 1.01, "rev-vdW-DF2": 1.07, "optB88-vdW": 1.15}, {"member": "bare Ru(0001)", "note": "CoCp₂ → C₁₀H₉Co* + H*, by C–H scission.", "r²SCAN+rVV10": 0.31, "rev-vdW-DF2": 0.22, "optB88-vdW": 0.27}, {"member": "bare TiN(100)", "note": "CoCp₂ → Co(C₅H₅)* + C₅H₅*. Its top is a saddle that a separate search of ours found, and wasn't converged again here. ", "r²SCAN+rVV10": 0.59, "rev-vdW-DF2": 0.86, "optB88-vdW": 0.73}, {"member": "methylated amorphous SiO₂ (a model of SiOCH), with 2.8 Si–CH₃ and 1.4 OH per nm²", "note": "O–H* + CoCp₂ → O–Co(C₅H₅)* + CpH. The total spin changes on its way, and that crossing wasn't calculated. In r²SCAN+rVV10 its products lie 0.31 eV above that top, which can matter more to its rate.", "r²SCAN+rVV10": 1.2, "rev-vdW-DF2": 1.19, "optB88-vdW": 1.12, "HSE06-D3(BJ)": 1.1}]}, {"quantity": "the fastest reaction's effective free-energy barrier G at 250 °C and 10 Pa, in eV, such that its rate for a site is (kT/h) exp(−G/kT)", "methods_and_checks": ["Plane-wave PAW DFT on slabs in the DFT code. Learned potentials proposed the structures, r²SCAN+rVV10 converged them, and any other method is a single point on those. Energies have no zero-point terms. The fastest of the searched reactions is taken for each member, by transition-state theory at 250 °C and 10 Pa, so its sort can change along the series. No rate can exceed the gas's collisions with a site. A star marks what is bound to the surface, and an amorphous face is one small patch, whose sites may not be typical. A product can fall back until its by-product leaves, or until a further step uses it up, which is assumed to take a second. An H atom that splits off an arriving molecule on a metal is assumed not to return. This method's transition states missed our check against measurements: r²SCAN+rVV10 put 18 of 19, mostly of small molecules on silicon and metals, lower against the gas than experiments do, and was off by 0.38 eV on average (76% of their mean size, or 3.7 decades in a rate at 250 °C), and rev-vdW-DF2 by 0.30 eV (59%). A second check judged r²SCAN+rVV10's mean errors by pass marks that we fixed beforehand. Its measurements are mostly of small molecules, and its desorptions mostly of weakly bound ones, near 200 K. The 55 free-energy barriers to desorption from metals were 22% off, mostly too high, which passes, but is no better than guessing one value for all (rev-vdW-DF2 was 30% off, mostly too low, and misses). Without Au and Ag r²SCAN+rVV10's error is 32%, which would miss. The 31 on bare oxides and graphite were 18% off, which passes (rev-vdW-DF2 was 29% off, and misses). The 20 prefactors of desorption were 1.5 decades off, mostly too high, which only just passes, but is no better than guessing one value for all. The 16 free-energy barriers to a first reaction on metals were 26% off, mostly too low, which misses (rev-vdW-DF2 was 26% off, mostly too low, and misses). The 14 free-energy barriers to a layer's decomposition on metals were 51% off, mostly too high, which misses, and is no better than guessing one value for all (rev-vdW-DF2 was 50% off, and misses). The worst was four times too high, in a perfect layer that left its fragments no free site, and 3 more layers gave no value. The 10 chances that a precursor reacts at a collision were 4.2 decades off, too high in 8, which misses, and is no better than guessing one value for all (rev-vdW-DF2 was 4.0 decades off, too high in 8, and misses). About half of those references are our estimates from the dose that saturates a face, whereas the calculation is for its best site. The 12 chances that H₂ or CH₄ reacts at a collision with a metal were 1.6 decades off, too high in 12, which passes (rev-vdW-DF2 was 1.0 decades off, too high in 10, and passes). The 43 full layers' densities were 27% off, which misses. On metals the outcome was right for 42 of 43 molecules that react on heating, and 18 of 27 that leave whole, which misses. Another 5 of its slowest cases hadn't ended. No rate was checked for a precursor of Mo, Ru or Hf, on a native oxide, or for any precursor on a layer. These are calculated steps on ideal slabs, and no forecast of whether or where a film grows, even where the methods agree. A rule that we built on such steps called 22 of 50 published cases of selective deposition rightly (44%), where always saying “no selectivity” gets 25."], "members": [{"member": "Cu₂O(100) with 5.6 bridging OH per nm² (a model of copper's native oxide)", "note": "O–H* + CoCp₂ → O–Co(C₅H₅)* + CpH. The total spin changes on its way, and that crossing wasn't calculated. In r²SCAN+rVV10 that rate is 10^-4.8 s⁻¹.", "r²SCAN+rVV10": 1.85, "rev-vdW-DF2": 2.14, "optB88-vdW": 1.91, "HSE06-D3(BJ)": 2.01}, {"member": "a disordered RuO₂ layer on Ru(0001), with 3.8 OH per nm² (a model of ruthenium's native oxide)", "note": "CoCp₂ → C₁₀H₉Co* + H*, by C–H scission, and then H₂O leaves to the gas, taking the face's OH with it. Its by-product was taken away and the rest relaxed. A short scan of any bond that held it met nothing harder than the reaction itself, but no saddle was searched for, so the rate is an upper limit. In r²SCAN+rVV10 that rate is 10^0.4 s⁻¹. Even unreacted, the molecule stays bound for over a second. The bound molecule is an ion, with a Bader charge of +0.9 e and no bond to the face. Its periodic images repel it, so a lone one would bind more strongly.", "r²SCAN+rVV10": 1.31, "rev-vdW-DF2": 1.33, "optB88-vdW": 1.44}, {"member": "amorphous Al₂O₃ with 7.2 OH per nm²", "note": "O–H* + CoCp₂ → O–Co(C₅H₅)* + CpH. The total spin changes on its way, and that crossing wasn't calculated. In r²SCAN+rVV10 its products lie 0.51 eV above that top, which can matter more to its rate. In r²SCAN+rVV10 that rate is 10^-4.8 s⁻¹.", "r²SCAN+rVV10": 1.85, "rev-vdW-DF2": 2.38, "optB88-vdW": 2.04, "HSE06-D3(BJ)": 1.82}, {"member": "amorphous HfO₂ with 6.7 OH per nm²", "note": "O–H* + CoCp₂ → O–Co(C₅H₅)* + CpH. The total spin changes on its way, and that crossing wasn't calculated. In r²SCAN+rVV10 that rate is 10^-4.5 s⁻¹.", "r²SCAN+rVV10": 1.82, "rev-vdW-DF2": 2.07, "optB88-vdW": 1.77, "HSE06-D3(BJ)": 1.77}, {"member": "amorphous Si₃N₄ with 4.3 NH₂ and 4.3 NH per nm²", "note": "N–H* + CoCp₂ → N–Co(C₅H₅)* + CpH. The total spin changes on its way, and that crossing wasn't calculated. In r²SCAN+rVV10 its products lie 0.57 eV above that top, which can matter more to its rate. In r²SCAN+rVV10 that rate is 10^-8.1 s⁻¹.", "r²SCAN+rVV10": 2.2, "rev-vdW-DF2": 2.59, "optB88-vdW": 2.34, "HSE06-D3(BJ)": 2.17}, {"member": "bare Co(0001)", "note": "CoCp₂ → Co(C₅H₅)* + C₅H₅*. Its top is no saddle, but a structure on the way that stands in for one, so it's rough. In r²SCAN+rVV10 that rate is 10^4.2 s⁻¹. Even unreacted, the molecule stays bound for over a second. The bound molecule comes within 2.1 Å of its periodic image, so its energy includes that contact. The bound molecule has a bond far longer than in the gas (Co–C, by 62%), so it's only loosely called whole. Its binding, and the barriers that count from it, are those of a molecule that has already opened or partly come apart.", "r²SCAN+rVV10": 0.92, "rev-vdW-DF2": 0.92, "optB88-vdW": 0.92}, {"member": "bare Cu(111)", "note": "CoCp₂ → C₁₀H₉Co* + H*, by C–H scission. In r²SCAN+rVV10 that rate is 10^0.5 s⁻¹. By r²SCAN+rVV10 at 250 °C its H could return within a second, so its rate holds only if that H is carried off.", "r²SCAN+rVV10": 1.3, "rev-vdW-DF2": 1.43, "optB88-vdW": 1.44}, {"member": "bare Ru(0001)", "note": "CoCp₂ → C₁₀H₉Co* + H*, by C–H scission. In r²SCAN+rVV10 that rate is 10^4.2 s⁻¹. Even unreacted, the molecule stays bound for over a second.", "r²SCAN+rVV10": 0.91, "rev-vdW-DF2": 0.91, "optB88-vdW": 0.91}, {"member": "bare TiN(100)", "note": "CoCp₂ → Co(C₅H₅)* + C₅H₅*. Its top is a saddle that a separate search of ours found, and wasn't converged again here. In r²SCAN+rVV10 that rate is 10^3.4 s⁻¹.", "r²SCAN+rVV10": 1.0, "rev-vdW-DF2": 1.45, "optB88-vdW": 1.18}, {"member": "methylated amorphous SiO₂ (a model of SiOCH), with 2.8 Si–CH₃ and 1.4 OH per nm²", "note": "O–H* + CoCp₂ → O–Co(C₅H₅)* + CpH. The total spin changes on its way, and that crossing wasn't calculated. In r²SCAN+rVV10 its products lie 0.31 eV above that top, which can matter more to its rate. In r²SCAN+rVV10 that rate is 10^-5.5 s⁻¹.", "r²SCAN+rVV10": 1.92, "rev-vdW-DF2": 2.19, "optB88-vdW": 1.91, "HSE06-D3(BJ)": 1.78}]}]}